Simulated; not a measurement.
{"material": "amorphous Si₅₂Al₄₈ oxynitride with 20% N", "nominal_atomic_percent": {"Al": 18.46, "N": 12.31, "O": 49.23, "Si": 20.0}, "how_its_cells_were_made": "The learned potential PET-MAD-S 1.6 cooled 6 melts of about 98 atoms (starting temperature 3900 to 4300 K) at 85 to 95 K/ps, with its pressure corrected to DFT's, to 45% of their starting temperature, and then to 300 K in a few ps. VASP, in r²SCAN+rVV10 without spin, then relaxed each glass's atoms and volume at 0 K. Springs kept the hot anions from pairing. So fast a quench leaves more disorder than a real glass has, and the composition may really crystallise or unmix.", "cell": "Number 2 of 6. One cell's values scatter about the glass's.", "atoms_in_the_cell": {"Al": 18, "N": 12, "O": 47, "Si": 19}, "structure": {"method": "A learned potential's quench, last relaxed in r²SCAN+rVV10 by our DFT code.", "cubic_cell_side_angstrom": 10.509, "positions_angstrom": {"Al": [[1.88, 0.13, 10.46], [6.84, 1.16, 3.65], [5.49, 9.2, 5.2], [6.68, 4.61, 6.73], [8.39, 8.18, 0.66], [1.8, 5.9, 0.73], [9.15, 9.75, 8.31], [4.4, 4.56, 2.06], [0.96, 4.92, 4.02], [5.97, 3.69, 9.88], [6.15, 6.39, 4.36], [9.8, 5.97, 2.26], [4.95, 7.36, 7.36], [4.14, 1.69, 2.15], [0.45, 8.27, 0.06], [2.81, 9.82, 3.86], [4.1, 3.88, 7.49], [3.81, 0.71, 6.54]], "N": [[6.77, 9.9, 4.12], [3.64, 2.69, 8.91], [5.82, 4.53, 0.98], [10.51, 9.59, 7.1], [2.32, 5.84, 5.01], [2.08, 4.57, 10.02], [8.42, 1.01, 0.59], [4.89, 7.37, 5.4], [3.76, 0.08, 10.17], [6.32, 9.86, 9.92], [3.23, 8.06, 3.34], [7.65, 7.32, 3.79]], "O": [[1.53, 1.81, 10.38], [0.95, 5.34, 2.23], [4.06, 10.23, 5.12], [5.77, 9.11, 6.97], [5.92, 1.9, 10.01], [1.09, 5.38, 7.42], [9.4, 9.17, 4.58], [4.63, 8.39, 1.04], [0.26, 3.35, 4.13], [1.45, 9.24, 9.31], [7.35, 5.25, 5.09], [6.53, 6.39, 7.37], [8.94, 6.93, 6.29], [8.46, 4.99, 1.89], [0.67, 6.54, 9.83], [3.42, 5.98, 1.5], [0.46, 10.02, 0.93], [7.69, 4.31, 9.96], [4.76, 5.75, 3.49], [7.24, 6.89, 0.5], [8.2, 4.01, 7.32], [8.55, 9.4, 2.09], [3.61, 2.48, 6.12], [10.18, 4.05, 9.11], [5.19, 0.76, 7.81], [2.0, 7.79, 0.92], [5.78, 1.83, 4.85], [3.54, 3.03, 1.11], [2.19, 7.83, 7.06], [9.86, 7.41, 1.33], [7.8, 8.56, 8.02], [7.89, 0.43, 7.95], [2.57, 10.48, 7.42], [10.27, 1.09, 2.73], [4.51, 8.05, 8.93], [5.16, 4.26, 5.8], [9.37, 8.88, 9.87], [10.04, 1.13, 5.33], [8.22, 2.2, 3.75], [3.08, 0.45, 2.58], [8.8, 6.19, 8.71], [9.94, 5.93, 4.09], [3.68, 5.72, 7.42], [5.72, 4.05, 8.18], [5.93, 1.14, 1.93], [4.2, 3.18, 3.39], [1.39, 9.82, 4.79]], "Si": [[8.58, 6.35, 4.84], [10.46, 10.08, 5.45], [8.07, 8.98, 3.69], [6.82, 0.78, 0.44], [2.58, 3.01, 10.22], [4.5, 1.28, 9.23], [2.26, 6.23, 6.7], [3.39, 7.64, 1.74], [9.81, 2.04, 3.99], [8.02, 7.05, 7.62], [4.75, 9.14, 10.11], [7.29, 5.31, 0.85], [9.59, 0.28, 1.51], [3.64, 6.77, 4.34], [6.59, 10.01, 8.13], [0.87, 5.14, 9.02], [8.72, 4.55, 8.71], [4.7, 2.96, 4.94], [1.57, 9.26, 7.66]]}}, "density": {"method": "The volume that VASP's r²SCAN+rVV10 gave after the learned potential's quench.", "known_error": "It was 4% from the measured density (root mean square) in 45 oxide glasses and dense films.", "g_per_cm3": 2.77}, "thermal_conductivity": {"method": "Calculated by the harmonic theory of Allen and Feldman, in r²SCAN+rVV10 without spin, by our plane-wave PAW DFT code. That relaxed the cell's atoms again at its volume, to 0.003 eV/Å, and found its force constants by perturbation theory, at 500 eV and Γ. They were interpolated to 4×4×4 wavevectors, with the long-ranged forces of the Born charges. A mode's diffusivity sums its couplings to the others by the heat flux, and we gave that sum's delta function a Gaussian's standard deviation of 1.7 meV, which is four spacings of the lower half of the modes. The modes have Bose–Einstein statistics, and the structure is frozen at every temperature. Anharmonicity, the long free paths of sound waves, any electrons' heat and a film's interfaces are left out.", "known_error": "It usually reads low, and it failed its check on films. For about 55 bulk oxide glasses at room temperature, it gave a median 0.8 of the measured value, and 0.65 to 1.1 for eight in ten. About a quarter of those were measured as diffusivities, which we multiplied by our own heat capacities. For 19 oxide and nitride films the median was 0.8 too, but that range was 0.5 to 1.6, and it predicted the changes between one laboratory's films no better than assuming none. In–Zn and In–Ga–Zn oxides read 0.45 to 0.75, and no oxide of Hf or Zr could be checked. Other temperatures are nearly unchecked, and the cold values can be much lower still, as Si₃N₄'s was at 100 K.", "cautions": ["Some of these results are doubtful; see the notes after them."], "at_300_k_w_per_m_k": 1.16, "along_x_y_and_z_at_300_k_w_per_m_k": [1.2, 1.03, 1.23], "by_temperature_w_per_m_k": {"100 K": 0.465, "150 K": 0.72, "200 K": 0.911, "250 K": 1.05, "300 K": 1.16, "400 K": 1.29, "500 K": 1.38, "600 K": 1.43}, "notes_on_the_results": {"cautions": ["In this cell, halving or doubling the Gaussian changes the value at 100 K by 11%."]}}, "dielectric_response": {"method": "Perturbation theory in r²SCAN+rVV10 by our DFT code, on a shifted 2×2×2 mesh, with the ions' part from the harmonic modes at Γ. One soft mode can dominate that part in a cell.", "known_error": "These weren't themselves checked against measurements. In 356 oxide cells both constants were a median 2% above those of a method in VASP, whose static constant erred by about 25% against measured oxides. That one was 1.6 to 1.8 times too high for five of nine films with much La or Zr, and only 0.4 to 0.6 of the four highest measured constants, those of Nb₂O₅, SrTa₂O₆, LaLuO₃ and a bismuth borate.", "electronic_dielectric_constant": 2.78, "static_dielectric_constant": 6.36, "mean_born_charges_e": {"Al": 2.78, "N": -2.08, "O": -1.8, "Si": 3.13}}, "run_times": ["r²SCAN+rVV10 relaxation, perturbation theory with a field and Allen–Feldman sums in our DFT code (96 atoms): 365 s on 16 vCPUs (AMD EPYC)."]}